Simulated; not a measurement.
{"formula": "NaLiLu2F8", "space_group": "Cmcm", "property": "effective masses", "method": {"name": "r²SCAN without spin–orbit coupling or phonons, as the bare bands' conductivity masses, averaged over each edge's carriers at 300 K", "program": "The DFT code and BoltzTraP2 26.3.1", "known_error": "We have no test on bands as narrow as its holes', whose masses depend strongly on the functional, and whose real carriers often hop as small polarons, while in our tests the electrons' masses of 12 semiconductors were 8% off HSE06's."}, "notes": ["A carrier's mass is the harmonic mean over directions.", "The distance to the next band is the least at one k-point, among the states within 0.1 eV of the edge.", "A density-of-states mass gives the effective density of states at 300 K, and can lie under the conductivity mass where a band isn't parabolic.", "Spin–orbit coupling on its heavy atoms can change the masses markedly.", "r²SCAN puts lutetium's filled 4f level too high, so it may form the valence top here or mix into it, where a real crystal's doesn't.", "Values are capped at 50 mₑ. A heavier mass is only rough, and the interpolation's noise can make it far too light.", "The remaining notes are on the crystal's structure and ground state.", "r²SCAN puts Lu's filled 4f levels above fluorine's 2p band, so a fluoride's gap can be too narrow in r²SCAN. In our tests two Lu fluorides' gaps lay 1.2 to 1.3 eV under those with Y in place of Lu, against 0.2 to 0.3 in HSE06.", "The gap of a halide in r²SCAN is typically 25 to 35% too narrow, by our tests."], "values": {"electron_mass_mₑ": 0.6, "electron_masses_by_direction_mₑ": {"along c": 0.56, "along b": 0.6, "along a": 0.64}, "electron_density_of_states_mass_mₑ": 0.59, "effective_density_of_conduction_states_at_300_K_per_cm3": 1.1e+19, "conduction_bottom_at": "Γ", "distance_to_the_next_conduction_band_eV": 1.3, "hole_mass_mₑ": 37, "hole_masses_by_direction_mₑ": {"along c": 27, "along b": 40, "along a": "over 50"}, "hole_density_of_states_mass_mₑ": 24, "effective_density_of_valence_states_at_300_K_per_cm3": 3e+21, "valence_top_at": "Γ", "distance_to_the_next_valence_band_eV": 0.0}, "structure": {"cell": {"a": 10.294, "b": 8.167, "c": 6.913}, "sites": [["Na", "4c", 0, 0.3418, 0.25], ["Li", "4a", 0, 0, 0], ["Lu", "8g", 0.1869, 0.7372, 0.25], ["F", "4c", 0, 0.6103, 0.25], ["F", "4c", 0, 0.9135, 0.25], ["F", "8g", 0.2193, 0.4737, 0.25], ["F", "16h", 0.1378, 0.2012, 0.0508]], "relaxed_in": "r²SCAN", "starting_structure": "a calculated one from the Alexandria database"}, "ground_state": {"method": "r²SCAN", "program": "dft", "energy_above_hull_meV_per_atom": 9, "magnetic_order": "none"}, "notes_on_the_results": {"notes": ["Holes, whose edge lies at Γ: 27.1 mₑ along c, 39.7 along b and 55 along a, with a harmonic mean of 37.4. Their density-of-states mass, with all bands and valleys, is 24.2 mₑ. At the edge's own wavevector, the next band lies 0.06 eV lower. Among the states within 0.1 eV of the edge, that vertical distance falls to zero."]}, "run_times": {"this_property": ["r²SCAN single point with band energies, 5 runs (24 atoms, 36 k-points): from 11 s (bands at 42 k-points) to 49 s (bands at 138 k-points) on 16 vCPUs (Intel Xeon), summing to 2.5 min.", "BoltzTraP2, band interpolation and Boltzmann transport (24 atoms, 29 bands, 258 irreducible k-points): 12 s on 4 vCPUs (AMD EPYC).", "Together these used 41 vCPU-minutes."]}}